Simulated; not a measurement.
{"formula": "NaBH4", "space_group": "P4_2/nmc", "property": "the elastic constants, and the bulk, shear and Young's moduli", "method": {"name": "small strains, starting from the crystal as relaxed in MS2", "program": "VASP 6.6.1", "run_in": "MS2", "as_run": ["VASP strained the relaxed crystal, in MS2."], "by_quantity": ["elastic constant C₁₁, elastic constant C₁₂, elastic constant C₁₃, elastic constant C₃₃, elastic constant C₄₄, elastic constant C₆₆: MS2; in the model cell's axes, which needn't be the real crystal's"], "in_general": "The cell is strained slightly along each independent direction, its atoms are relaxed, and the elastic constants are read from the stresses, in the ground state's own method and magnetic order. The moduli are Hill's means for a dense polycrystal at 0 K. They say how a perfect crystal gives at first, and nothing of when it yields or breaks. Our DFT code, VASP or ABINIT gives the forces and stresses, and our own scripts fit the constants to them. Outside our DFT code they also relax the atoms, and they correct VASP's stress for its cutoff.", "caveats": ["At room temperature it is cubic, with its BH₄ ions oriented at random. This is the ordered tetragonal form that it takes when cold."]}, "notes": ["VASP strained the relaxed crystal, in MS2."], "values": {"bulk_modulus_in_GPa": 22, "shear_modulus_in_GPa": 11, "Young's_modulus_in_GPa": 29}, "structure": {"origin_choice": 2, "cell": {"a": 4.293, "c": 5.762}, "sites": [["Na", "2a", 0.75, 0.25, 0.75], ["B", "2b", 0.75, 0.25, 0.25], ["H", "8g", 0.25, 0.5172, 0.6286]], "relaxed_in": "MS2", "starting_structure": "a calculated one from the Materials Project"}, "notes_on_the_results": {"notes": ["Elastic constants in GPa (atoms relaxed under strains of about 1%, x along a and y in the plane of a and b): C₁₁ = 43.0, C₁₂ = 7.0, C₁₃ = 12.8, C₃₃ = 48.6, C₄₄ = 8.7, C₆₆ = 8.5.", "A polycrystal, by Hill's mean: bulk modulus 22.0 GPa, shear modulus 11.3 GPa, Young's modulus 29.1 GPa, Poisson's ratio 0.28."]}, "run_times": {"this_calculation": ["The learned potential PET-OMat, finite-difference Hessian to precondition DFT's relaxation, 5 runs (12 atoms): 10 to 15 s each on 4 vCPUs (AMD EPYC), summing to 65 s.", "VASP, MS2 relaxation in a fixed cell for the elastic constants, 4 runs (12 atoms, 245 k-points): from 97 s (3 steps) to 3.4 min (8 steps) on 16 vCPUs (AMD EPYC), summing to 11 min.", "VASP, MS2 relaxation in a fixed cell for the elastic constants (12 atoms, 245 k-points, 1 step): 1.8 min on 4 vCPUs (AMD EPYC).", "Together these used 3.0 vCPU-hours."]}}